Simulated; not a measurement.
{"formula": "Y2PtAuGa4", "space_group": "Amm2", "property": "optical response and colour of a metal", "method": {"name": "r²SCAN", "program": "dft", "known_error": "In our tests on 21 metals, its reflectance near 633 nm missed the measured one by 4 percentage points in the median, but by 19 to 28 in copper, TiN and AuAl₂, and in an earlier test by 38 in VN."}, "notes": ["The spectrum is that of independent particles, without local fields or spin–orbit coupling. The free electrons' damping isn't calculated, but taken as 0.1 eV. The transitions between bands are smeared by 0.1 eV, and their lifetimes, which would smooth peaks and dips, are left out.", "A reflectance is a flat surface's at normal incidence, and the colour is that of its mirror reflection in daylight. They and ε are means over polarisations. The film is free-standing and has that mean ε, and the sunlight is AM1.5G. The sphere is far smaller than the wavelength, and a value for a range is a mean over photon energy.", "The lowest plasmon is taken as the first energy at which ε₁ rises through zero with an ε₂ under 2, or under 5 if that zero is sharp. The strongest peak of energy loss can lie far higher. Over 8 eV ε₁ often grazes zero, so the plasmon can be many eV wide, and another zero could have counted. Its energy hasn't been tested against measurement."], "structure": {"cell": {"a": 6.606, "b": 4.422, "c": 10.179}, "sites": [["Y", "2a", 0, 0, 0], ["Y", "2b", 0.5, 0, 0.1761], ["Pt", "2a", 0, 0, 0.2894], ["Au", "2b", 0.5, 0, 0.8848], ["Ga", "4c", 0.1941, 0, 0.7125], ["Ga", "4c", 0.2984, 0, 0.4615]], "relaxed_in": "r²SCAN", "starting_structure": "a calculated one from the Open Quantum Materials Database"}, "values": {"unscreened_plasma_energy_of_free_electrons_eV": 3.58, "least_unscreened_plasma_energy_over_polarisations_eV": 2.88, "polarisation_of_plasmon_and_onset": "along b", "lowest_plasmon_eV": 14.2, "interband_onset_eV": null, "reflectance_percent": {"450 nm": 51, "550 nm": 53, "633 nm": 55, "650 nm": 55}, "permittivity_at_633_nm": {"ε1": 1.7, "ε2": 24}, "interband_ε2": {"0.5 eV": 29, "0.75 eV": 28, "1 eV": 21, "1.25 eV": 29, "1.5 eV": 33, "2 eV": 23, "3 eV": 17, "5 eV": 9.5}, "colour_CIELAB": {"L*": 78, "a*": 1, "b*": 2, "C*": 2}, "sunlight_absorbed_by_an_opaque_piece_percent": 45, "daylight_through_a_10_nm_film_percent": 21, "width_of_hyperbolic_range_eV": 0.0, "absorption_of_a_small_sphere_in_water_um2_per_um3": {"400 to 700 nm": 13, "700 to 1350 nm": 4.3}, "mean_interband_ε2_from_800_to_2500_nm": 27}, "ground_state": {"method": "r²SCAN", "program": "dft", "energy_above_hull_meV_per_atom": 0, "magnetic_order": "none"}, "notes_on_the_results": {"notes": ["The free electrons' plasma energy is 3.58 eV (2.9 along a, 4.1 along b and 3.7 along c). The plasmon is given for light polarised along b, where the crystal conducts best. That polarisation's ε₁ first rises through zero at 0.96 eV, but with an ε₂ of 23 that is too damped to count as a plasmon. The lowest zero that is sharp, or has little loss, is the plasmon at 14.20 eV.", "Up to 8 eV, the mean ε₂ of the transitions between bands has a local peak of 34 at 1.4 eV. For light polarised along b, the ε₂ of the transitions between bands is already over 1 at 0.3 eV, the lowest energy that is looked at, so no onset is given. A clear window, in which it stays under 1 just above the plasmon, is looked for only where the plasmon lies under 5 eV.", "At 633 nm, by axis, ε is −2.4 + 27i along a, 7.8 + 18i along b and −0.30 + 28i along c. Depending on the polarisation, it reflects 60% along a, 47% along b and 59% along c, a contrast of 12 points by the unrounded values.", "The absorption of a small sphere of it in water has no strong, clear peak between 0.5 and 5 eV, but rises to 57 μm² per μm³ by 5 eV. The sphere's plasmon needs ε₁ near −3.5 and a small ε₂.", "From 1.60 eV to 4.43 eV, ε₁ is negative for one polarisation and positive for another, and that is the widest of several such stretches. But to count as hyperbolic it has to be larger in size than ε₂ in both, and no such range is 0.05 eV wide. Within that stretch it comes nearest at 3.72 eV, where ε is −0.97 + 14i along a, 3.7 + 12i along b and −2.9 + 9.7i along c."]}, "run_times": {"this_property": ["r²SCAN single point with independent-particle optics (8 atoms, 480 k-points, 59 empty bands, k·p interpolation between the k-points): 65 min on 4 vCPUs (AMD EPYC)."]}}